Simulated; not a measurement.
{"formula": "Li2Sr2UTe5", "space_group": "C2/m", "property": "effective masses", "method": {"name": "r²SCAN+rVV10 without spin–orbit coupling or phonons, as the bare bands' conductivity masses, averaged over each edge's carriers at 300 K", "program": "The DFT code and BoltzTraP2 26.3.1"}, "notes": ["A carrier's mass is the harmonic mean over directions.", "The distance to the next band is the least at one k-point, among the states within 0.1 eV of the edge.", "The moments are held in their order, which a real crystal may have lost at 300 K. Another order, even of nearly the same energy, can halve or double a heavy mass.", "Values are capped at 50 mₑ. A heavier mass is only rough, and the interpolation's noise can make it far too light.", "In reality an actinide's 5f bands are much changed by spin–orbit coupling and by correlation, which are left out, so the figures for any edge that is made of them are only a rough guide.", "The remaining notes are on the crystal's structure and ground state.", "A partly filled 5f shell has several states in r²SCAN, and a calculation can end in one that is up to 0.1 eV per atom above the lowest, with another gap and another ranking of the magnetic orders.", "The ground state's moments on uranium are the spins alone, without the orbital moments that spin–orbit coupling brings. The real moments on uranium, and their order, may be quite different, or they may vanish.", "The ground state's two gaps alone don't show whether spin–orbit coupling has inverted the bands.", "With spin–orbit coupling a gap in r²SCAN+rVV10 is usually too narrow, unless the bands are inverted, so it needn't be nearer the real one than the gap without.", "r²SCAN+rVV10 can choose the wrong magnetic order, or give one to a crystal that really has none."], "caution": "Some of these results are doubtful; see the notes after them.", "values": {"electron_mass_mₑ": 5.7, "electron_masses_by_direction_mₑ": {"along b": 2.0, "at 8° from [101]": 41, "at 11° from [10−1]": "over 50"}, "electron_density_of_states_mass_mₑ": 6.1, "effective_density_of_conduction_states_at_300_K_per_cm3": 3.8e+20, "distance_to_the_next_conduction_band_of_its_spin_eV": 0.4, "hole_mass_mₑ": 0.96, "hole_masses_by_direction_mₑ": {"along b": 0.37, "along a": 2.2, "normal to the ab plane": "over 50"}, "hole_density_of_states_mass_mₑ": 1.5, "effective_density_of_valence_states_at_300_K_per_cm3": 4.7e+19, "distance_to_the_next_valence_band_of_its_spin_eV": 0.31}, "structure": {"cell": {"a": 14.839, "b": 4.48, "c": 10.984, "beta": 120.46}, "sites": [["Li", "4i", 0.4129, 0, 0.6633], ["Sr", "4i", 0.1648, 0, 0.7296], ["U", "2a", 0, 0, 0], ["Te", "2d", 0, 0.5, 0.5], ["Te", "4i", 0.1775, 0, 0.3008], ["Te", "4i", 0.3876, 0, 0.0696]], "relaxed_in": "r²SCAN+rVV10", "starting_structure": "a calculated one, made by putting other elements into a structure from the Materials Project or the Crystallography Open Database and relaxing it with the learned potential PET-OMat"}, "ground_state": {"method": "r²SCAN+rVV10", "program": "dft", "energy_above_hull_meV_per_atom": 39, "magnetic_order": "antiferromagnetic"}, "notes_on_the_results": {"notes": ["Electrons: 2.02 mₑ along b, 40.9 at 8° from [101] and 210 at 11° from [10−1], with a harmonic mean of 5.73. Their density-of-states mass, with all bands and valleys, is 6.10 mₑ. At the edge's own wavevector, the next band of its spin lies 0.49 eV higher. Among the states within 0.1 eV of the edge, that vertical distance falls to about 0.40 eV.", "Holes: 0.37 mₑ along b, 2.23 along a and over 41000 normal to the ab plane, with a harmonic mean of 0.96. Their density-of-states mass, with all bands and valleys, is 1.51 mₑ. At the edge's own wavevector, the next band of its spin lies 0.38 eV lower. Among the states within 0.1 eV of the edge, that vertical distance falls to about 0.31 eV.", "The gap of these bands, 0.37 eV, is well under HSE06's, 1.53, so their edges may be other states than the real ones, or have other shapes.", "The magnetic cell is twice as large as the crystal's primitive cell. That folds the bands, so the next band can be the same one, brought from another wavevector.", "The remaining notes are on the crystal's structure and ground state.", "In r²SCAN+rVV10, a gap as narrow as this crystal's is often half the real one, or less."], "on_the_method": {"known_error": "We have no test on magnets or on bands as narrow as its electrons', whose masses depend strongly on the functional, and whose real carriers often hop as small polarons."}}, "run_times": {"this_property": ["r²SCAN+rVV10 single point with band energies, 7 runs (20 atoms, 80 k-points, spin-polarised): from 45 s (bands at 1 k-point) to 2.2 min (bands at 158 k-points) on 16 vCPUs (Intel Xeon), summing to 11 min.", "BoltzTraP2, band interpolation and Boltzmann transport (20 atoms, 8 bands, 553 irreducible k-points): 24 s on 4 vCPUs (AMD EPYC).", "Together these used 2.9 vCPU-hours."]}}